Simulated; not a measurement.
{"formula": "Mn3Te8", "space_group": "R-3", "property": "orbital make-up of the electronic states", "method": {"name": "r²SCAN+rVV10, with Löwdin's projections of the states", "program": "our DFT code", "known_error": "In our tests on 61 crystals, our DFT code and VASP agreed within 0.05 eV on a centre and 1 point on a share nine times in ten, but another choice of orbitals often changes a share by 10 to 60% of itself, and typically moves a centre by 0.1 eV, or by 0.3 for an early metal's d and 0.7 for a metal's p."}, "notes": ["Our DFT code projects the states on free atoms' orbitals, made orthogonal by Löwdin's method, and our own script averages over energy, so counts and shares are approximate.", "A shell's centre is the mean energy of the middle 80% of its filled states, over all its element's atoms, and its marks are the means around their 10% and 90% points. Its count includes its share of the bonds, so a formally empty shell has one too.", "Energies are from the Fermi level, and states are counted down to −12 eV, or −17 for Te 5s and Te 5p. A shell may have gaps between its marks, so its centre is a mean and needn't be a level. Weight in a distant band can pull a mark far out, and the centre too.", "Densities of states are of both spins, and are converged to about 5%, except beside narrow peaks and in dips. Those at the Fermi level are averaged over about 0.1 eV, so beside a steep edge they take in its tail.", "The rest of the states lies in shells that aren't named, such as most elements' outer s, or in no orbital, as between the atoms. Most metals' empty p shells aren't projected on, so their neighbours' counts and shares take in part of that weight.", "These states are calculated without spin–orbit coupling, which would split Te 5p.", "The remaining notes are on the crystal's structure and ground state.", "r²SCAN+rVV10 can give a metal moments that are too large, or that the real one lacks, and can choose the wrong order."], "structure": {"cell": {"a": 9.706, "c": 11.46}, "sites": [["Mn", "9d", 0.5, 0, 0.5], ["Te", "6c", 0, 0, 0.1205], ["Te", "18f", -0.0131, 0.2398, 0.623]], "relaxed_in": "r²SCAN+rVV10", "starting_structure": "a calculated one from the Alexandria database"}, "values": {"filled_shells": {"Mn 3d": {"electrons_per_atom": 5.4, "centre_eV": -3.63, "lower_mark_eV": -4.6, "upper_mark_eV": -1.9}, "Te 5s": {"electrons_per_atom": 1.9, "centre_eV": -11.42, "lower_mark_eV": -13.0, "upper_mark_eV": -7.9}, "Te 5p": {"electrons_per_atom": 4.4, "centre_eV": -3.05, "lower_mark_eV": -5.6, "upper_mark_eV": -0.9}}, "states_at_the_fermi_level_per_eV_per_atom": 0.38, "mean_states_per_eV_per_atom_in_ranges_from_the_fermi_level": {"−1.5 to 0 eV": 0.53, "−0.3 to 0 eV": 0.44, "0 to 0.3 eV": 0.31, "0 to 1.5 eV": 0.48}, "shares_at_the_fermi_level_percent": {"Te 5p": 80, "Mn 3d": 15, "Te 5s": 1, "the rest": 4}, "states_at_the_fermi_level_per_eV_per_atom_of_its_element": {"Mn 3d": 0.2, "Te 5s": 0.006, "Te 5p": 0.42}}, "ground_state": {"method": "r²SCAN+rVV10", "program": "our DFT code", "energy_above_hull_meV_per_atom": 40, "magnetic_order": "ferromagnetic"}, "notes_on_the_results": {"notes": ["Within 1.5 eV of the Fermi level the density of states, per eV and atom and averaged over about 0.1 eV, is highest (1.38) at the upper end of that range. Within 1.5 eV of the Fermi level it is lowest (0.21) at +0.45 eV."]}, "run_times": {"this_property": ["Our DFT code, r²SCAN+rVV10 single point with density of states (11 atoms, 6×6×6 k-mesh, 10×10×10 k-mesh for the density of states, spin-polarised): 1.9 min on 16 vCPUs (Intel Xeon)."]}}